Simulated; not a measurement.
{"formula": "Ca3MoN3", "space_group": "P6_3/m", "property": "electric field gradients and quadrupole couplings", "method": {"name": "r²SCAN", "program": "dft", "known_error": "In our tests on 74 crystals, none a known magnet or with a U, 83 quadrupole couplings lay typically 10% from the measured ones, but small ones can be far off, and in four salts with nearly degenerate d orbitals Fe's Mössbauer splittings were mostly 1.6 to 3 times too large."}, "notes": ["The gradients are for atoms at rest. Vzz is the tensor's principal value of largest size. A coupling is the size of eQVzz/h, for the isotope's tabulated quadrupole moment Q (Stone, IAEA, INDC(NDS)-0833, 2021).", "The gradients are those of the magnetic state, whose order, uneven filling of the orbitals or slight distortion can give a site a gradient or an asymmetry that the structure's symmetry forbids. Where it makes a site's atoms differ, the largest is given. An NQR line leaves out the hyperfine field of that order, which would split it.", "The remaining notes are on the crystal's structure and ground state.", "r²SCAN can give a metal moments that are too large, or that the real one lacks, and can choose the wrong order."], "caution": "Some of these results are doubtful; see the notes after them.", "values": {"sites": {"Ca": {"Vzz_1e21_V_per_m2": 3.4, "asymmetry": 0.28, "isotope": "43Ca", "quadrupole_coupling_size_MHz": 3.35, "highest_NQR_line_MHz": 0.713}, "Mo": {"Vzz_1e21_V_per_m2": 28.2, "asymmetry": 0.0, "isotope": "95Mo", "quadrupole_coupling_size_MHz": 15.0, "highest_NQR_line_MHz": 4.49}, "N": {"Vzz_1e21_V_per_m2": 3.91, "asymmetry": 0.6, "Vzz_axis": "along c", "isotope": "14N", "quadrupole_coupling_size_MHz": 1.93, "highest_NQR_line_MHz": 1.74}}}, "structure": {"cell": {"a": 7.502, "c": 5.055}, "sites": [["Ca", "6h", 0.3453, 0.1072, 0.25], ["Mo", "2c", "1/3", "2/3", 0.25], ["N", "6h", 0.1231, 0.7291, 0.25]], "relaxed_in": "r²SCAN", "starting_structure": "a calculated one from the Materials Project"}, "ground_state": {"method": "r²SCAN", "program": "dft", "energy_above_hull_meV_per_atom": 66, "magnetic_order": "ferromagnetic", "kind_of_order_is_decided_in_this_method": false}, "notes_on_the_results": {"notes": ["By Löwdin's projections, N's p orbital along the axis of Vzz holds 1.31 electrons, and the two across it 1.45 each on average. These counts move charge from anions to cations, so they compare only between sites with like neighbours, and to about 0.03 electron. In our tests an imbalance of under 0.2 electron followed the gradient poorly.", "At Ca and Mo, a coarser mesh of k-points may change the gradient by up to a quarter, or by 0.04 × 10²¹ V/m² where it is small.", "The remaining notes are on the crystal's structure and ground state.", "The crystal lies 66 meV per atom above another structure of this formula, one built by analogy with a form of Ca₃CrN₃, in space group Cmcm.", "The magnetic order is undecided, since no order with opposed spins was tried."]}, "run_times": {"this_property": ["r²SCAN single point with electric field gradients, 2 runs (14 atoms, spin-polarised): 36 s (975 k-points) and 38 s (490 k-points) on 16 vCPUs (AMD EPYC).", "r²SCAN single point (14 atoms, 490 k-points, spin-polarised): 28 s on 16 vCPUs (AMD EPYC).", "Together these used 27 vCPU-minutes."]}}